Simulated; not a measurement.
{"series": "Loss of a proton from Ru(II) with 1 × L, at a net charge of 0", "what_changes": "the ligand L", "about": "These values are gathered from the members' own records, and the series may have further members that aren't given here. A pair of members is compared in the methods that have both. The methods disagree on it if two put it in opposite orders, each by more than any stated margin, and it's otherwise too close to tell if one is within that margin. Signs are counted likewise. A percentage is null where the mean size is within the margin. Agreement between methods doesn't show that they're right.", "quantities": [{"quantity": "pKa, with 12 outer waters", "methods_and_checks": ["Single points in def2-TZVPD and SMD water, with any CCSD(T) in a local approximation (DLPNO) and near its basis limit, on B3LYP-D4's structures and vibrations of the lowest forms that a learned potential proposed, at 25 °C. Any CCSD(T) has ωB97M-V's outer waters. All methods share their arrangements, which scatter by about 6 kJ/mol a solute, so small differences between members may be chance. Against 183 pKa values of complexes and oxoacids that were measured, or follow from measured constants, ωB97M-V's values with 12 outer waters were 1.6 powers of ten off on average (26% of their mean size), with a mean error of −0.3. The other methods' average misses were: PBE0-D3(BJ) 2.2, r²SCAN-D4 2.6, CCSD(T) 2.1 (on 81). Between like-charged cases that differ only in the ion or the ligand, the 1548 changes were off by 55% of their measured mean size, and 90% of the 1221 of a power of ten or more had the right sign. Within one oxidation state, the 563 changes were off by 80% of their measured mean size, and 85% of the 362 of a power of ten or more had the right sign. The check of ωB97M-V, whose marks were 2 powers of ten, 50% and 85%, was missed. "], "members": [{"member": "malonate", "note": "[Ru(C₃H₂O₄)(H₂O)₄] + H₂O ⇌ [Ru(C₃H₂O₄)(OH)(H₂O)₄]⁻ + H⁺.", "ωB97M-V": 13.6, "PBE0-D3(BJ)": 12.0, "r²SCAN-D4": 11.3, "CCSD(T)": 15.2}, {"member": "oxalate", "note": "[Ru(C₂O₄)(H₂O)₄] ⇌ [Ru(C₂O₄)(OH)(H₂O)₃]⁻ + H⁺.", "ωB97M-V": 9.4, "PBE0-D3(BJ)": 8.4, "r²SCAN-D4": 6.8, "CCSD(T)": 10.3}, {"member": "sulfate", "note": "[Ru(SO₄)(H₂O)₅] ⇌ [Ru(SO₄)(OH)(H₂O)₄]⁻ + H⁺. Its record lists a doubt.", "ωB97M-V": 9.0, "PBE0-D3(BJ)": 7.6, "r²SCAN-D4": 6.3, "CCSD(T)": 9.5}], "agreement": {"margin": 0.5, "all methods": {"on_each_member's_sign": {"agree": 3, "disagree": 0}, "on_each_pair's_order": {"agree": 2, "disagree": 0, "too_close_to_tell": 1}}, "PBE0-D3(BJ) against ωB97M-V": {"on_each_member's_sign": {"agree": 3, "disagree": 0}, "on_each_pair's_order": {"agree": 2, "disagree": 0, "too_close_to_tell": 1}, "mean_difference": -1.33, "mean_absolute_difference_as_percent_of_the_mean_size": 12.5, "mean_absolute_difference_in_changes_between_members_as_percent_of_their_mean_size": 13.0}, "r²SCAN-D4 against ωB97M-V": {"on_each_member's_sign": {"agree": 3, "disagree": 0}, "on_each_pair's_order": {"agree": 2, "disagree": 0, "too_close_to_tell": 1}, "mean_difference": -2.53, "mean_absolute_difference_as_percent_of_the_mean_size": 23.8, "mean_absolute_difference_in_changes_between_members_as_percent_of_their_mean_size": 8.7}, "CCSD(T) against ωB97M-V": {"on_each_member's_sign": {"agree": 3, "disagree": 0}, "on_each_pair's_order": {"agree": 2, "disagree": 0, "too_close_to_tell": 1}, "mean_difference": 1.0, "mean_absolute_difference_as_percent_of_the_mean_size": 9.4, "mean_absolute_difference_in_changes_between_members_as_percent_of_their_mean_size": 23.9}}}, {"quantity": "pKa, with no outer waters", "methods_and_checks": ["Single points in def2-TZVPD and SMD water, with any CCSD(T) in a local approximation (DLPNO) and near its basis limit, on B3LYP-D4's structures and vibrations of the lowest forms that a learned potential proposed, at 25 °C. Each species' form was chosen by ωB97M-V, allowing for outer waters, and so needn't be its lowest without them, or in another method. Against 184 pKa values of complexes and oxoacids that were measured, or follow from measured constants, ωB97M-V's values with no outer waters were 3.7 powers of ten off on average (61% of their mean size), with a mean error of −1.6. The other methods' average misses were: PBE0-D3(BJ) 3.7, r²SCAN-D4 3.6, LC-ωPBE-D3(BJ) 3.8, CCSD(T) 4.3 (on 98). Between like-charged cases that differ only in the ion or the ligand, the 1583 changes were off by 91% of their measured mean size, and 87% of the 1256 of a power of ten or more had the right sign. Within one oxidation state, the 564 changes were off by 118% of their measured mean size, and 85% of the 363 of a power of ten or more had the right sign. The check of ωB97M-V, whose marks were 2 powers of ten, 50% and 85%, was missed. "], "members": [{"member": "malonate", "note": "[Ru(C₃H₂O₄)(H₂O)₄] + H₂O ⇌ [Ru(C₃H₂O₄)(OH)(H₂O)₄]⁻ + H⁺.", "ωB97M-V": 15.6, "PBE0-D3(BJ)": 17.6, "r²SCAN-D4": 15.2, "LC-ωPBE-D3(BJ)": 19.3, "CCSD(T)": 18.8}, {"member": "oxalate", "note": "[Ru(C₂O₄)(H₂O)₄] ⇌ [Ru(C₂O₄)(OH)(H₂O)₃]⁻ + H⁺.", "ωB97M-V": 11.3, "PBE0-D3(BJ)": 13.6, "r²SCAN-D4": 11.6, "LC-ωPBE-D3(BJ)": 14.3, "CCSD(T)": 13.8}, {"member": "sulfate", "note": "[Ru(SO₄)(H₂O)₅] ⇌ [Ru(SO₄)(OH)(H₂O)₄]⁻ + H⁺. Its record lists a doubt.", "ωB97M-V": 11.2, "PBE0-D3(BJ)": 13.9, "r²SCAN-D4": 12.1, "LC-ωPBE-D3(BJ)": 14.3, "CCSD(T)": 13.3}], "agreement": {"margin": 0.5, "all methods": {"on_each_member's_sign": {"agree": 3, "disagree": 0}, "on_each_pair's_order": {"agree": 2, "disagree": 0, "too_close_to_tell": 1}}, "PBE0-D3(BJ) against ωB97M-V": {"on_each_member's_sign": {"agree": 3, "disagree": 0}, "on_each_pair's_order": {"agree": 2, "disagree": 0, "too_close_to_tell": 1}, "mean_difference": 2.33, "mean_absolute_difference_as_percent_of_the_mean_size": 18.4, "mean_absolute_difference_in_changes_between_members_as_percent_of_their_mean_size": 15.9}, "r²SCAN-D4 against ωB97M-V": {"on_each_member's_sign": {"agree": 3, "disagree": 0}, "on_each_pair's_order": {"agree": 2, "disagree": 0, "too_close_to_tell": 1}, "mean_difference": 0.267, "mean_absolute_difference_as_percent_of_the_mean_size": 4.2, "mean_absolute_difference_in_changes_between_members_as_percent_of_their_mean_size": 29.5}, "LC-ωPBE-D3(BJ) against ωB97M-V": {"on_each_member's_sign": {"agree": 3, "disagree": 0}, "on_each_pair's_order": {"agree": 2, "disagree": 0, "too_close_to_tell": 1}, "mean_difference": 3.27, "mean_absolute_difference_as_percent_of_the_mean_size": 25.7, "mean_absolute_difference_in_changes_between_members_as_percent_of_their_mean_size": 15.9}, "CCSD(T) against ωB97M-V": {"on_each_member's_sign": {"agree": 3, "disagree": 0}, "on_each_pair's_order": {"agree": 2, "disagree": 0, "too_close_to_tell": 1}, "mean_difference": 2.6, "mean_absolute_difference_as_percent_of_the_mean_size": 20.5, "mean_absolute_difference_in_changes_between_members_as_percent_of_their_mean_size": 25.0}}}]}